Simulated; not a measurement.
{"formula": "MgV4Rh5", "space_group": "P4/mmm", "property": "magnetocrystalline anisotropy and orbital moments", "method": {"name": "r²SCAN with spin–orbit coupling, in the projected form, by second variation, summed by tetrahedra", "program": "dft", "known_error": "On 20 ferromagnetic metals in our tests, given their measured structures and orders, it had the measured easy direction for 16 and the anisotropy constant within a factor of two for 10, but another order can reverse its sign. r²SCAN has no unique form for spins that can tilt. On 60 random magnets with small cells, in the DFT code but with smearing, older PAW data and coarser k-meshes, the spin–orbit part in its multicollinear form, which we trust less, differed from the projected form's by a median of 21%, and had the other sign for 6. In the projected form, second variation came within 10% of self-consistent runs for 56 of the 58 of those that had both."}, "notes": ["The anisotropy is for 0 K, and includes the dipolar energy. We haven't tested the orbital moments against measurements.", "The remaining notes are on the crystal's structure and ground state.", "r²SCAN can give a metal moments that are too large, or that the real one lacks, and can choose the wrong order."], "caution": "The crystal's structure or ground state is in some doubt; see the notes after the results.", "values": {"anisotropy_constant_MJ_per_m3": 0.27, "anisotropy_energy_meV_per_magnetic_atom": 0.059, "easy_axis": "c", "direction_is_clear_of_the_k_point_error": true, "orbital_moments_μB": {"spins along c": {"V1": 0.004, "Rh2": 0.003}, "spins along a": {"V1": 0.003, "Rh2": 0.009}}}, "structure": {"cell": {"a": 2.805, "c": 17.651}, "sites": [["Mg", "1a", 0, 0, 0], ["V", "2g", 0, 0, 0.1993], ["V", "2g", 0, 0, 0.3999], ["Rh", "1d", 0.5, 0.5, 0.5], ["Rh", "2h", 0.5, 0.5, 0.1085], ["Rh", "2h", 0.5, 0.5, 0.3012]], "relaxed_in": "r²SCAN", "starting_structure": "a calculated one from the Alexandria database"}, "ground_state": {"method": "r²SCAN", "program": "dft", "energy_above_hull_meV_per_atom": 49, "magnetic_order": "antiferromagnetic", "kind_of_order_is_decided_in_this_method": false}, "notes_on_the_results": {"notes": ["In the calculated order, spins are parallel out to 2.80 Å, and opposed in all of the V2–V2 pairs at 3.54 Å and in all of the V1–V2 pairs at 3.54 Å. An element's sites are numbered as they come in the structure. The real crystal's pattern can be another.", "Spin–orbit coupling is added to the collinear state by second variation. In r²SCAN the spin moments within atomic spheres are V1 ±0.89, V2 ±1.02, Rh2 ±0.06 μB.", "The easy axis is c. Spins at right angles to it, along a, cost 0.059 meV per magnetic atom more, so K = 0.271 MJ/m³, to within about 0.035 from the k-points and how they are summed.", "In meV per magnetic atom, the energy along a less that along c is made of +0.076 from spin–orbit coupling in second variation with smearing, +0.002 from removing the smearing and −0.019 from the dipolar fields between the atoms (without a sample's shape). Half the change in each element's spin–orbit energy is Mg +0.000, V −0.015, Rh +0.089. That splits what two elements cause together equally between them, and would add up to the first part if second order were exact.", "Orbital moments are means over a site's atoms, projected on orthogonalised (Löwdin) atomic orbitals, in second variation, and positive where parallel to the atom's spin.", "The dipolar part is summed over the spin density of the run without spin–orbit coupling. It leaves out each atom's field on itself, taking an atom to be all the points that lie nearest to it. With touching spheres as the atoms, it would be −0.020 meV per magnetic atom, in place of −0.019.", "In its projected form, r²SCAN sees the spin density only along the direction that is being tested, so a tilt of the spins away from that direction has no exchange field.", "The finest k-mesh has 13,689 points. The directions' energies are summed on it by tetrahedra, which have no smearing but converge more slowly with the k-mesh. The density, the spin and orbital moments and the elements' shares have a Gaussian smearing of 0.1 eV. The PAW data and the cutoff, of 495 eV, are the defaults of the DFT code.", "The remaining notes are on the crystal's structure and ground state.", "The magnetic order is undecided, since the lowest states are too close to rank with confidence."]}, "run_times": {"this_property": ["r²SCAN single point (10 atoms, 507 k-points, spin-polarised): 56 s on 4 vCPUs (Intel Xeon).", "NumPy and SciPy, dipolar sum over the spin density: 7 s on 4 vCPUs (Intel Xeon).", "r²SCAN single point with force-theorem magnetic anisotropy, continued from the converged state, 2 runs (10 atoms, 507 k-points, spin-polarised): 8.7 min (4,056-point k-mesh for the non-self-consistent bands) and 17 min (13,689-point k-mesh for the non-self-consistent bands) on 4 vCPUs (Intel Xeon).", "Together these used 1.8 vCPU-hours."]}}